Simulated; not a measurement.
{"formula": "KCaAs", "space_group": "P4/nmm", "property": "effective masses", "method": {"name": "r²SCAN+rVV10 without spin–orbit coupling or phonons, as the bare bands' conductivity masses, averaged over each edge's carriers at 300 K", "program": "The DFT code and BoltzTraP2 26.3.1", "known_error": "We have no test on bands as narrow as its holes', whose masses depend strongly on the functional, and whose real carriers often hop as small polarons, while in our tests the electrons' masses of 12 semiconductors were 8% off HSE06's."}, "notes": ["A carrier's mass is the harmonic mean over directions.", "The distance to the next band is the least at one k-point, among the states within 0.1 eV of the edge.", "Coordinates of k are in the reciprocal axes of the conventional cell.", "The remaining notes are on the crystal's structure and ground state.", "The gap in r²SCAN+rVV10 is typically 20 to 30% too narrow, by our tests."], "caution": "Some of these results are doubtful; see the notes after them.", "structure": {"origin_choice": 2, "cell": {"a": 5.075, "c": 7.631}, "sites": [["K", "2c", 0.25, 0.25, 0.3754], ["Ca", "2a", 0.75, 0.25, 0], ["As", "2c", 0.25, 0.25, 0.806]], "relaxed_in": "r²SCAN+rVV10", "starting_structure": "a calculated one, made by putting other elements into a structure from the Materials Project or the Crystallography Open Database and relaxing it with the learned potential PET-OMat"}, "values": {"electron_mass_mₑ": 0.28, "electron_masses_by_direction_mₑ": {"in the ab plane": 0.24, "along c": 0.4}, "electron_density_of_states_mass_mₑ": 0.28, "effective_density_of_conduction_states_at_300_K_per_cm3": 3.8e+18, "conduction_bottom_at": "Γ", "distance_to_the_next_conduction_band_eV": 1.01, "hole_mass_mₑ": 4.0, "hole_masses_by_direction_mₑ": {"in the ab plane": 3.0, "along c": 10}, "hole_density_of_states_mass_mₑ": 14, "effective_density_of_valence_states_at_300_K_per_cm3": 1.3e+21, "valence_top_at": "near k = (0.38, 0.38, 0)", "distance_to_the_next_valence_band_eV": 0.0}, "ground_state": {"method": "r²SCAN+rVV10", "program": "dft", "energy_above_hull_meV_per_atom": 0, "magnetic_order": "none"}, "notes_on_the_results": {"notes": ["HSE06 puts the valence top near k = (0.28, 0.28, 0.5), so the holes' masses may differ from these."]}, "run_times": {"this_property": ["r²SCAN+rVV10 single point with band energies, 2 runs (6 atoms, 75 k-points): 5 s (bands at 1 k-point) and 8 s (bands at 39 k-points) on 4 vCPUs (AMD EPYC).", "r²SCAN+rVV10 single point with band energies, 5 runs (6 atoms, 75 k-points): from 6 s (bands at 198 k-points) to 9 s (bands at 320 k-points) on 16 vCPUs, summing to 37 s.", "BoltzTraP2, band interpolation and Boltzmann transport (6 atoms, 6 bands, 675 irreducible k-points): 22 s on 4 vCPUs (Intel Xeon).", "Together these used 12 vCPU-minutes."]}}